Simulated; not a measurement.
{"molecule": "Ir(CO)(PMe3)", "what": "The cross section and rate for the ionisation of carbonyl(trimethylphosphine)iridium by electrons, with its polarisability, in the gas", "formula": "C4H9IrOP", "ligands": {"CO": "carbonyl", "PMe3": "trimethylphosphine"}, "about": "Each species is calculated as one molecule in vacuum, in its lowest form found. Molecules are chosen to fill series, and some have never been made.", "series": ["The ions of M(CO)(PMe3), in the gas", "The ions of Ir(CO)L (L neutral), in the gas"], "method": {"structure": "The lowest form found of the neutral, a doublet, from starts that the learned potential OrbMol-v2 proposed. It was relaxed in ωB97X-D3(BJ), in PySCF.", "cross_section": "The binary-encounter-Bethe (BEB) model of Kim and Rudd (Phys. Rev. A 50, 3954), a formula with no fitted constant, on the binding and kinetic energies of Hartree–Fock orbitals from PySCF 2.15.1. Those are in def2-TZVP. The level with the largest share (100%) of the orbital that ωB97X-D3(BJ)'s ion lacks is moved to ωB97M-V's vertical ionisation energy, as is any that lies above that, and the others keep Hartree–Fock's energies, which are often too deep. The rates depend strongly on those levels, so they're rougher than the peak. It's the total over all the ions that a collision gives, but leaves out excitation followed by autoionisation. Orbitals of like energies are listed together. Atoms beyond Ne have that basis uncontracted, and SBKJC core potentials, after Huo and Kim (Chem. Phys. Lett. 319, 576). Ionisation from those cores is left out.", "on_G₀W₀'s_levels": "The same sum, on ωB97X-D3(BJ)'s orbitals in that basis, with their binding energies from PySCF's G₀W₀ (density-fitted, by analytic continuation), and with no level moved. Each estimates a band of the photoelectron spectrum, without spin–orbit coupling, though beyond about 20 eV a real band often breaks up into satellites. Levels that DFT puts deeper than 40 eV only keep DFT's energies, and are marked so. A level's make-up is Löwdin's, in the free atoms' orbitals. Each spin has levels of its own, which only roughly stand for the ion's multiplets.", "dipole_and_polarisability": "ωB97M-V without its VV10 term, in PySCF, with all electrons in x2c-TZVPPall and diffuse functions. The polarisability is the electronic part alone, from the dipole in small static fields."}, "checks_against_measurements": ["On 1 measured peak cross section of a transition metal's compound, BEB on Hartree–Fock's levels is off by 0.30 Å² (2.0%), but that is too few to judge. BEB on G₀W₀'s levels is off by 9.7%.", "The rates, and the cross sections away from the peak, aren't checked.", "On 23 measured first photoelectron bands of transition metals' compounds (mostly closed shells), G₀W₀ is off by a mean of 0.25 eV (2.6%) and at most 0.7 eV, which passes the limit of 5% that was set beforehand. Their deeper levels aren't checked.", "On 16 measured polarisabilities (of hydrides, halides, three metallocenes and OsO4), ωB97M-V is off by a mean of 0.31 Å³ (3.6%), which passes the limit of 6% that was set beforehand, as do its trends. It had no case like this one, so this counts as unchecked."], "vertical_ionisation_energy_eV": {"ωB97M-V": 7.14, "PBE0-D3(BJ)": 7.14, "r²SCAN-D4": 7.23, "B2GP-PLYP-D3(BJ)": 7.4, "CCSD(T)": 7.37}, "Hartree–Fock_orbitals_[binding_eV,kinetic_eV,electrons]": [[6.8, 30.9, 1, "moved to the ionisation energy"], [8.1, 34.2, 1], [8.9, 52.1, 2], [9.1, 56.7, 1], [9.7, 57.6, 1], [9.9, 54.4, 2], [10.6, 58.6, 1], [11.2, 29.0, 2], [13.4, 29.2, 4], [15.2, 27.6, 2], [15.7, 26.4, 4], [16.4, 49.1, 4], [16.5, 25.2, 2], [16.5, 28.8, 2], [16.8, 29.1, 2], [17.6, 43.5, 2], [20.4, 30.8, 2], [21.2, 58.8, 2], [26.1, 33.6, 4], [28.7, 24.7, 2], [39.9, 77.2, 2], [62.8, 60.3, 2], [64.9, 59.6, 2], [65.7, 59.7, 2], [111.8, 45.6, 2], [306.7, 436.0, 8], [561.0, 794.4, 2]], "BEB_cross_section_Å²": {"8 eV": 0.13, "10 eV": 0.835, "12 eV": 2.1, "15 eV": 4.2, "20 eV": 8.5, "30 eV": 15.0, "50 eV": 20.3, "70 eV": 21.3, "100 eV": 20.7, "200 eV": 16.5, "500 eV": 9.74, "1000 eV": 5.91}, "its_peak": {"eV": 74, "Å²": 21.3}, "BEB_rate_coefficient_for_Maxwellian_electrons_m³_per_s": {"kT = 2 eV": {"value": 1.1e-15, "with_the_methods'_highest_and_lowest_ionisation_energies": [1e-15, 1.1e-15]}, "kT = 3 eV": {"value": 6.6e-15, "with_the_methods'_highest_and_lowest_ionisation_energies": [6.3e-15, 6.6e-15]}, "kT = 5 eV": {"value": 3.4e-14, "with_the_methods'_highest_and_lowest_ionisation_energies": [3.4e-14, 3.4e-14]}, "kT = 10 eV": {"value": 1.6e-13, "with_the_methods'_highest_and_lowest_ionisation_energies": [1.6e-13, 1.6e-13]}}, "on_G₀W₀'s_levels": {"G₀W₀_levels_[binding_eV,kinetic_eV,electrons,make-up]": [[6.9, 33.5, 1, "48% Ir 5d, 47% Ir 6s"], [7.3, 55.8, 1, "100% Ir 5d"], [7.7, 34.7, 1, "48% Ir 5d, 46% Ir 6s"], [7.7, 56.4, 1, "100% Ir 5d"], [8.0, 53.3, 2, "80% Ir 5d"], [8.5, 55.3, 3, "88% Ir 5d"], [10.4, 30.1, 2, "48% P 3p"], [12.5, 29.8, 4, "59% C 2p"], [14.3, 28.3, 2, "59% C 2p, 39% H 1s"], [14.7, 27.1, 4, "59% C 2p, 35% H 1s"], [14.8, 52.0, 4, "63% O 2p, 31% C 2p"], [15.1, 45.1, 2, "34% C 2p, 22% O 2p"], [15.4, 24.6, 4, "58% C 2p, 29% H 1s"], [15.9, 31.2, 2, "44% C 2p"], [18.0, 57.6, 2, "35% O 2p, 21% C 2s"], [18.5, 30.4, 2, "28% C 2p, 20% P 3s"], [23.0, 34.4, 4, "52% C 2s, 36% H 1s"], [24.9, 24.2, 2, "41% C 2s, 24% P 3s"], [33.7, 78.4, 2, "58% O 2s"], [57.6, 60.5, 4, "99% Ir 5p", "DFT's"], [58.3, 60.6, 2, "100% Ir 5p", "DFT's"], [101.0, 46.7, 2, "97% Ir 5s", "DFT's"], [280.6, 435.5, 8, "99% C 1s", "DFT's"], [524.3, 793.7, 2, "100% O 1s", "DFT's"]], "BEB_cross_section_Å²": {"8 eV": 0.279, "10 eV": 1.82, "12 eV": 3.54, "15 eV": 6.23, "20 eV": 11.7, "30 eV": 19.0, "50 eV": 24.4, "70 eV": 25.3, "100 eV": 24.3, "200 eV": 19.1, "500 eV": 11.1, "1000 eV": 6.72}, "its_peak": {"eV": 69, "Å²": 25.3}, "BEB_rate_coefficient_for_Maxwellian_electrons_m³_per_s": {"kT = 2 eV": 2e-15, "kT = 3 eV": 1e-14, "kT = 5 eV": 4.9e-14, "kT = 10 eV": 2.1e-13}, "agreement": "Its first level, at 6.93 eV, is 4% below ωB97M-V's vertical ionisation energy without its spin–orbit shift. Its peak is 19% above that on Hartree–Fock's levels, and its rate at kT = 3 eV is 59% above theirs."}, "in_ωB97M-V": {"dipole_moment_D": 5.77, "mean_polarisability_Å³": 19.1}, "atoms_in_ωB97X-D3(BJ)_Å": "Ir 0.000 0.000 0.000; C -1.531 0.904 -0.599; O -2.464 1.458 -0.976; C 2.282 -2.659 -0.218; P 1.921 -1.119 0.683; C 3.468 -0.175 0.516; C 1.952 -1.649 2.424; H 3.208 -3.129 0.149; H 2.385 -2.435 -1.290; H 1.442 -3.357 -0.095; H 4.336 -0.767 0.846; H 3.602 0.116 -0.536; H 3.399 0.742 1.117; H 1.842 -0.768 3.073; H 1.101 -2.319 2.614; H 2.891 -2.170 2.668", "run_times": ["ωB97X-D3(BJ) relaxations of a neutral species, with its vibrations, and its single points in four functionals and with spin–orbit coupling, and its ions at that structure, its Hartree–Fock orbitals and its dipole in small fields, in PySCF (16 atoms): 1,943 s on 8 vCPUs (Intel Xeon).", "ωB97X-D3(BJ) single points of a neutral and its cation, with the neutral's Hartree–Fock orbitals and G0W0 levels, in PySCF (16 atoms): 258 s on 8 vCPUs (AMD EPYC)."]}